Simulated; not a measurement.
{"material": "amorphous SiO₂/largely crystalline HfO₂ with an oxide layer of 50% Mg and 50% Tm, at 3.6×10¹⁴ cations/cm²", "family": "thinner and thicker dipole layers between amorphous silica and largely crystalline hafnia", "design": {"dopant": "Mg", "codopant": "Tm", "share": 50, "cations": 4}, "added_cations_1e14_per_cm2": {"Mg": 1.81, "Tm": 1.81}, "method": "Learned potentials made this structure. NEP89 quenched the two films, and PET-MAD relaxed them, and then, with every mass set to 25 u, melted the middle of the stack at 5000 K, held it at 3200 K for 4.5 ps, cooled it to 1400 K in 9 ps and then to 100 K, and relaxed it. r²SCAN in our DFT code at 500 eV (PAW, Γ point, dipole correction) then relaxed it for up to 12 steps, towards 0.12 eV/Å. Atoms tagged 0 stayed where the potentials put them, and those tagged 2 moved as one body. The undoped stacks' and crystalline oxides' values were calculated beforehand in our DFT code, with the same PAW files. A threshold shift is the vacuum step of a blank, which is the same stack with a layer of HfO₂, less this stack's. The learned potential is poor for open 4f shells, so it melted Lu in place of Tm, and only the DFT relaxation tells the two apart. There Tm is trivalent, with its 4f electrons held in the core, so their levels are left out of the gap. The blank's layer has as many cations as this one. What HSE06 adds to the blank is taken from a blank with eight. No cell was tested for whether bonds still join the silica to the hafnia.", "check_against_measurements": "At this dose the method failed its check. With La, Al and Y, mean shifts from the blank were 0.165 V off, where predicting no shift gives 0.166, though the three came out in the measured order. From the stack with no layer, which wasn't the check's zero, they were 0.05 V off. The measured values were interpolated or scaled from other doses, and the other elements and quantities are unchecked at this one. Measured with Mg alone, in other stacks: −0.2 V (Ritzenthaler et al., ICICDT 2015) and −0.5 V (Sato et al., VLSI Symposium 2008), both at unknown doses. No measured shift was compared for Tm.", "limits": "There is no silicon channel, gate metal or fixed charge, and the layer was put at the interface by hand. The potentials have no explicit long-range electrostatics. PET-MAD's energies favour large dipoles more than r²SCAN's do, so it probably exaggerates differences between layers. The slab's free faces can set its gap. The melt's height is fixed by an assumed volume for each oxide, which the added thickness mostly repeats.", "note": "This is one small glass. Its step scatters from glass to glass by 0.6 to 1.2 V, depending on the layer, so only the mean of many is a prediction. A state's shares are as our DFT code divides it among the atoms, and another division would give other shares.", "caution": "Some of these results are doubtful; see the notes after them.", "zero_of_the_shifts": "The blank only adds HfO₂ to HfO₂, which should shift nothing, yet its vacuum step lies 0.21 ± 0.05 V from that of the stack with no layer, for an unknown cause. So the zero of these shifts is unsure by about that much, and those from the blank were mostly more negative than the measured ones.", "threshold_shift_of_all_cells_V": {"mean": -0.26, "standard_error": 0.084, "cells": 127, "mean_from_the_stack_with_no_layer": -0.047}, "r2SCAN": {"vacuum_step_hafnia_less_silica_eV": -1.341, "slab_gap_eV": 4.318, "highest_filled_state_shares": {"O": 0.95, "Si": 0.01, "Hf": 0.03, "Tm": 0.01, "Mg": 0.0}, "lowest_empty_state_shares": {"O": 0.53, "Si": 0.42, "Hf": 0.04, "Tm": 0.01, "Mg": 0.0}, "threshold_shift_V": 0.424, "largest_force_left_eV_per_angstrom": 0.076, "dopants": {"Mg": {"effective_coordination_number": 4.58, "oxygen_bond_angstrom": 2.042, "share_of_its_oxygens_on_Si": 0.1, "share_of_its_oxygens_on_Hf": 0.9}, "Tm": {"effective_coordination_number": 4.9, "oxygen_bond_angstrom": 2.192, "share_of_its_oxygens_on_Si": 0.5, "share_of_its_oxygens_on_Hf": 0.7}}, "Si_O_Si_bridges": 44, "oxygens_on_one_Si": 8, "O_O_bonds": 0}, "structure_from_the_learned_potentials": {"cell_angstrom": [10.5, 10.5, 27.0], "elements": "O Si O O O O O O Si Si O O O Si O O O Si O O Si O O O Si Si O Si Si Si Si O O O O O O Si Si O Si O Si O O O O O Si Si O O O Si O O O Si O O Si O Si O O Si Si O O O O O Hf O O O Hf O O O O O O O O O Hf O Hf O O O O O O O Hf O O O O O Hf O Hf O O O Hf O Hf Hf Hf O O O Hf O Hf Hf O O O Hf Hf O Hf O Hf O O Hf O O O Hf O Hf Hf Hf O Hf O O Tm Mg O O O Mg O O Tm", "tags": "110000110001111101010001101100011000100010010101110001001001010101101000212111222211222212122122111221111212222212121111211221222122111112122111111111111", "positions_angstrom": [[9.208, 3.522, 11.917], [0.702, 1.214, 9.156], [7.84, 9.416, 5.508], [8.157, 5.403, 7.297], [1.144, 0.239, 5.754], [3.814, 4.537, 5.495], [8.67, 9.133, 9.67], [7.056, 0.76, 9.419], [5.002, 1.686, 6.03], [2.759, 5.348, 6.457], [5.724, 2.92, 5.284], [0.56, 6.765, 13.079], [6.264, 8.722, 10.236], [5.269, 2.589, 11.731], [4.792, 4.15, 12.099], [5.612, 6.748, 12.103], [7.448, 3.324, 8.805], [8.06, 2.993, 12.979], [1.737, 1.59, 7.876], [5.978, 9.103, 12.878], [8.158, 5.497, 5.669], [0.932, 2.723, 5.556], [3.029, 6.828, 5.876], [9.377, 4.837, 9.672], [1.32, 9.427, 11.43], [9.995, 9.21, 8.56], [1.25, 0.059, 10.238], [10.236, 3.932, 10.732], [6.322, 9.556, 6.074], [4.019, 7.942, 6.492], [8.679, 4.283, 8.347], [5.003, 5.602, 9.914], [0.136, 9.509, 12.56], [1.177, 5.092, 6.356], [6.14, 9.698, 7.691], [0.122, 8.522, 5.511], [1.656, 1.338, 13.189], [4.744, 5.787, 8.354], [5.435, 4.437, 5.738], [9.903, 0.354, 8.609], [4.565, 5.638, 11.478], [5.652, 0.36, 5.413], [0.051, 3.935, 6.134], [3.079, 6.244, 11.871], [9.838, 3.474, 7.529], [5.254, 2.512, 10.106], [8.956, 8.503, 7.547], [4.232, 1.534, 12.416], [3.037, 0.581, 13.029], [6.312, 2.125, 8.928], [4.578, 7.365, 7.928], [5.369, 8.294, 5.66], [9.338, 4.465, 5.18], [6.554, 8.14, 11.743], [8.583, 6.984, 5.269], [2.973, 9.179, 6.401], [0.342, 2.57, 10.018], [1.333, 9.26, 6.358], [5.412, 1.902, 7.575], [0.904, 4.997, 11.159], [9.041, 8.372, 5.925], [8.097, 7.732, 11.989], [1.845, 1.586, 6.257], [7.22, 4.176, 13.725], [5.596, 4.886, 7.301], [1.42, 6.435, 11.742], [7.11, 9.648, 9.168], [3.397, 1.702, 5.847], [2.823, 9.666, 12.09], [3.217, 5.222, 8.04], [0.969, 8.95, 7.915], [6.674, 5.241, 5.04], [6.849, 7.959, 21.534], [6.849, 10.095, 17.335], [0.306, 6.22, 21.907], [2.327, 7.897, 16.243], [8.628, 9.471, 16.586], [4.448, 2.831, 18.346], [2.748, 9.716, 21.954], [5.552, 9.708, 21.904], [3.066, 4.461, 20.13], [0.347, 4.472, 19.944], [9.719, 9.599, 18.286], [1.714, 2.534, 17.803], [2.748, 6.21, 21.948], [8.322, 0.962, 20.143], [6.848, 0.959, 21.53], [7.994, 9.712, 21.96], [0.717, 4.316, 17.796], [0.353, 0.963, 19.947], [8.969, 9.486, 14.572], [0.298, 2.723, 21.898], [3.072, 0.961, 20.139], [8.04, 6.673, 14.602], [5.603, 7.953, 19.945], [8.325, 7.966, 20.15], [0.858, 7.9, 17.872], [4.198, 1.134, 16.445], [1.87, 6.147, 18.078], [5.595, 4.458, 19.938], [2.742, 2.715, 21.949], [2.164, 4.504, 16.219], [3.074, 9.903, 16.44], [4.466, 6.365, 14.632], [0.478, 0.934, 17.781], [0.355, 7.977, 19.954], [9.403, 0.887, 16.409], [8.319, 4.467, 20.137], [4.186, 6.21, 20.421], [7.989, 2.712, 21.949], [9.437, 6.216, 20.433], [1.598, 4.464, 21.527], [3.292, 6.087, 16.43], [5.601, 0.955, 19.943], [10.085, 7.86, 16.244], [5.551, 6.204, 21.899], [5.723, 8.236, 17.716], [3.478, 10.22, 14.359], [8.895, 6.21, 16.498], [6.285, 5.461, 14.776], [5.547, 2.711, 21.896], [9.776, 6.221, 18.324], [1.287, 7.858, 10.854], [1.604, 7.966, 21.537], [1.599, 0.965, 21.532], [1.773, 9.727, 18.076], [4.188, 9.712, 20.426], [7.994, 6.209, 21.958], [9.432, 2.716, 20.424], [4.746, 6.294, 18.005], [0.304, 9.724, 21.918], [4.182, 2.712, 20.419], [9.739, 2.713, 18.32], [7.153, 5.152, 16.579], [4.813, 8.556, 15.999], [9.383, 7.892, 13.43], [6.896, 2.592, 17.424], [6.844, 4.46, 21.526], [5.59, 1.075, 17.829], [9.441, 9.716, 20.438], [3.073, 7.964, 20.142], [5.816, 4.269, 17.829], [1.378, 0.464, 15.925], [9.822, 4.428, 16.308], [4.322, 8.347, 13.78], [3.254, 2.871, 16.602], [6.802, 2.277, 12.188], [4.429, 9.754, 18.303], [8.83, 2.141, 14.102], [8.686, 2.737, 16.532], [7.566, 7.702, 17.19], [4.8, 4.34, 16.11], [10.424, 0.675, 14.253]]}, "structure_after_r2SCAN": {"cell_angstrom": [10.5, 10.5, 27.0], "elements": "O Si O O O O O O Si Si O O O Si O O O Si O O Si O O O Si Si O Si Si Si Si O O O O O O Si Si O Si O Si O O O O O Si Si O O O Si O O O Si O O Si O Si O O Si Si O O O O O Hf O O O Hf O O O O O O O O O Hf O Hf O O O O O O O Hf O O O O O Hf O Hf O O O Hf O Hf Hf Hf O O O Hf O Hf Hf O O O Hf Hf O Hf O Hf O O Hf O O O Hf O Hf Hf Hf O Hf O O Tm Mg O O O Mg O O Tm", "tags": "110000110001111101010001101100011000100010010101110001001001010101101000212111222211222212122122111221111212222212121111211221222122111112122111111111111", "positions_angstrom": [[9.504, 3.689, 11.915], [0.715, 1.239, 9.132], [7.84, 9.416, 5.508], [8.157, 5.403, 7.297], [1.144, 0.239, 5.754], [3.814, 4.537, 5.495], [8.701, 9.146, 9.665], [7.095, 0.764, 9.381], [5.002, 1.686, 6.03], [2.759, 5.348, 6.457], [5.724, 2.92, 5.284], [0.774, 6.858, 12.954], [6.334, 8.707, 10.185], [5.544, 2.711, 11.713], [5.054, 4.247, 12.109], [5.848, 6.816, 12.034], [7.448, 3.324, 8.805], [8.349, 3.146, 12.93], [1.737, 1.59, 7.876], [6.304, 9.18, 12.804], [8.158, 5.497, 5.669], [0.932, 2.723, 5.556], [3.029, 6.828, 5.876], [9.424, 4.877, 9.632], [1.614, 9.523, 11.326], [9.995, 9.21, 8.56], [1.395, 0.131, 10.152], [10.413, 4.048, 10.637], [6.322, 9.556, 6.074], [4.019, 7.942, 6.492], [8.679, 4.283, 8.347], [5.105, 5.62, 9.887], [0.465, 9.629, 12.479], [1.177, 5.092, 6.356], [6.14, 9.698, 7.691], [0.122, 8.522, 5.511], [1.977, 1.491, 13.02], [4.744, 5.787, 8.354], [5.435, 4.437, 5.738], [9.903, 0.354, 8.609], [4.773, 5.709, 11.468], [5.652, 0.36, 5.413], [0.051, 3.935, 6.134], [3.287, 6.296, 11.854], [9.838, 3.474, 7.529], [5.352, 2.565, 10.112], [8.956, 8.503, 7.547], [4.582, 1.637, 12.431], [3.343, 0.708, 12.914], [6.338, 2.123, 8.906], [4.578, 7.365, 7.928], [5.369, 8.294, 5.66], [9.338, 4.465, 5.18], [6.798, 8.18, 11.664], [8.583, 6.984, 5.269], [2.973, 9.179, 6.401], [0.414, 2.628, 9.96], [1.333, 9.26, 6.358], [5.412, 1.902, 7.575], [1.101, 5.135, 10.955], [9.041, 8.372, 5.925], [8.348, 7.787, 11.877], [1.845, 1.586, 6.257], [7.547, 4.359, 13.651], [5.596, 4.886, 7.301], [1.646, 6.524, 11.635], [7.144, 9.657, 9.13], [3.397, 1.702, 5.847], [3.12, 9.814, 11.95], [3.217, 5.222, 8.04], [0.969, 8.95, 7.915], [6.674, 5.241, 5.04], [7.472, 8.229, 21.384], [7.377, 10.332, 17.213], [0.928, 6.491, 21.758], [2.846, 8.14, 16.089], [9.134, 9.706, 16.477], [5.012, 3.074, 18.201], [3.37, 9.987, 21.805], [6.175, 9.978, 21.754], [3.688, 4.731, 19.981], [0.969, 4.742, 19.794], [10.292, 9.842, 18.14], [2.271, 2.778, 17.63], [3.37, 6.481, 21.799], [8.944, 1.232, 19.993], [7.47, 1.23, 21.381], [8.616, 9.983, 21.811], [1.262, 4.558, 17.634], [0.975, 1.234, 19.798], [9.305, 9.685, 14.456], [0.92, 2.994, 21.748], [3.694, 1.232, 19.99], [8.476, 6.877, 14.499], [6.225, 8.224, 19.796], [8.947, 8.236, 20.0], [1.39, 8.169, 17.707], [4.735, 1.374, 16.269], [2.408, 6.409, 17.951], [6.218, 4.728, 19.788], [3.364, 2.986, 21.8], [2.698, 4.751, 16.082], [3.592, 10.157, 16.314], [4.905, 6.556, 14.558], [1.018, 1.189, 17.622], [0.977, 8.248, 19.805], [9.91, 1.12, 16.275], [8.941, 4.738, 19.988], [4.808, 6.481, 20.271], [8.611, 2.983, 21.799], [10.059, 6.486, 20.284], [2.221, 4.735, 21.378], [3.808, 6.328, 16.367], [6.224, 1.225, 19.793], [10.604, 8.112, 16.082], [6.173, 6.474, 21.75], [6.263, 8.496, 17.569], [3.81, 10.371, 14.235], [9.435, 6.45, 16.356], [6.734, 5.695, 14.712], [6.169, 2.982, 21.747], [10.334, 6.481, 18.167], [1.576, 7.955, 10.762], [2.226, 8.236, 21.388], [2.221, 1.235, 21.382], [2.332, 9.986, 17.941], [4.81, 9.982, 20.276], [8.616, 6.48, 21.809], [10.054, 2.987, 20.274], [5.3, 6.547, 17.895], [0.926, 9.994, 21.769], [4.805, 2.982, 20.27], [10.306, 2.978, 18.158], [7.702, 5.388, 16.478], [5.318, 8.781, 15.867], [9.666, 8.084, 13.284], [7.441, 2.827, 17.276], [7.466, 4.731, 21.376], [6.125, 1.326, 17.668], [10.063, 9.987, 20.288], [3.695, 8.234, 19.993], [6.389, 4.505, 17.711], [1.853, 0.682, 15.784], [10.364, 4.676, 16.146], [4.619, 8.478, 13.695], [3.818, 3.127, 16.445], [7.104, 2.449, 12.106], [4.982, 10.024, 18.157], [9.125, 2.308, 14.058], [9.205, 2.977, 16.356], [8.098, 7.937, 17.06], [5.335, 4.583, 16.019], [10.778, 0.861, 14.146]]}, "notes_on_the_results": {"known_limit": "Where our DFT code holds a lanthanide's 4f shell in the core, it uses pslibrary's PAW files with an added f projector. That projector was set by agreement with VASP, so a repeat in VASP isn't wholly independent. "}, "run_times": ["melt and quench of 2 cells with the learned potential PET-MAD, 64 runs (153 atoms): 1,889 to 3,567 s each on 4 vCPUs (AMD EPYC, Intel Xeon).", "r²SCAN relaxation in our DFT code, 128 runs (153 atoms): 100 to 646 s each on 16 vCPUs (AMD EPYC, Intel Xeon).", "HSE06 single point in our DFT code, 4 runs (153 atoms): 414 to 759 s each on 16 vCPUs (AMD EPYC)."]}